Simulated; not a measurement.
{"material": "Pca2₁ ZrO₂(100) on Fm-3m HfN(100)", "what": "A dielectric film's permittivity, and the inverse capacitance of its ideal interface, calculated in r²SCAN+rVV10", "check_against_measurements": "The interface capacitance from this method failed its check against measurements, so it is only an ideal, abrupt interface's and shouldn't be taken for a real device's. On six measured capacitors it did worse than guessing, being about 60 m²/F too low for two of amorphous Al₂O₃, for which sapphire stood in, and from 7 too low to 9 too high for the others. The permittivities were far better than guessing, but also missed the bars that were set beforehand: the static one through a few crystals with soft modes, and the electronic one narrowly.", "cell": {"method": "Both lattices are from r²SCAN+rVV10 in VASP, and the electrode is strained to fit the film. This is the pair's smallest fit, whose faces needn't be those that would grow. The learned potential PET-MAD, with D3's dispersion, relaxed 32 placings and chose the endings and how the two lie. r²SCAN+rVV10 in our DFT code then relaxed the stack to 0.01 eV/Å, within any symmetry that it nearly had, and with the electrode's last 3 Å held where that potential left it. The DFT runs have no spin. It wasn't searched for unstable modes, and nothing tests whether the two would react.", "film": {"bulk_lattice_lengths_A": [5.272, 5.064, 5.085], "atoms": 108, "thickness_between_outer_atoms_A": 23.0, "plane_at_the_interface_before_relaxing": "2 O"}, "electrode": {"bulk_lattice_lengths_A": [4.514, 4.514, 4.514], "atoms": 50, "thickness_between_outer_atoms_A": 9.3, "plane_at_the_interface_before_relaxing": "5 Hf and 5 N", "strain_in_the_plane": "+0.8% and +0.3%"}, "shortest_distance_across": "2.09 Å, from the electrode's Hf to the film's O"}, "with_frozen_ions": {"method": "r²SCAN+rVV10, with electrons and then holes drawn in by a charged sheet over the film. The ions are frozen.", "program": "our DFT code", "no_value": "The gate changed the filling of the film's own levels by more than our limit, which is 2% of the added carriers, with both electrons and holes. That says nothing of a real stack's leakage, since this functional's gaps are too narrow and the levels may belong to the film's cut faces."}, "bulk_crystal": {"method": "The dielectric response of the film's bulk crystal in r²SCAN+rVV10, along the film's normal, at 0 K and in a fixed cell", "program": "our DFT code", "known_error": "Against measurements, the electronic value was 5% too high on average (41 crystals). The static one was a median of 5% off (43), but up to 60% too high where a mode is soft, and over three times too high in rutile.", "pressure_at_this_lattice_GPa": -0.3, "static_permittivity": 21.5, "electronic_permittivity": 4.96}, "structure": {"about": "As relaxed above. The first 108 atoms are the film's.", "cell_in_the_plane_A": [[5.064, 5.085], [-5.064, 5.085]], "symbols": "O O Zr Zr O O O O Zr Zr O O O O Zr Zr O O O O Zr Zr O O O O Zr Zr O O O O Zr Zr O O O O Zr Zr O O O O Zr Zr O O O O Zr Zr O O O O Zr Zr O O O O Zr Zr O O O O Zr Zr O O O O Zr Zr O O O O Zr Zr O O O O Zr Zr O O O O Zr Zr O O O O Zr Zr O O O O Zr Zr O O Hf N Hf N Hf N Hf N Hf N Hf N Hf N Hf N Hf N Hf N Hf N Hf N Hf N Hf N Hf N Hf N Hf N Hf N Hf N Hf N Hf N Hf N Hf N Hf N Hf N", "positions_A": "0.00 8.93 40.10; -2.58 6.24 39.93; 1.20 2.56 39.16; -1.26 5.04 39.01; 2.70 3.51 38.29; 0.06 1.28 38.07; 0.07 3.81 37.50; -2.34 5.98 37.20; -1.24 7.63 36.56; -3.89 5.07 36.29; 2.20 3.36 35.66; -0.18 6.35 35.29; -0.20 8.89 34.92; -2.87 5.87 34.51; 1.15 2.55 33.92; -1.23 5.08 33.62; 2.82 3.30 33.03; 0.13 1.26 32.59; 0.14 3.80 32.31; -2.24 5.83 31.84; -1.22 7.63 31.28; -3.92 5.08 30.97; 2.16 3.27 30.41; -0.22 6.35 29.92; -0.22 8.89 29.69; -2.91 5.81 29.19; 1.15 2.54 28.64; -1.22 5.08 28.33; 2.84 3.26 27.77; 0.15 1.26 27.29; 0.15 3.80 27.06; -2.22 5.80 26.55; -1.21 7.63 26.01; -3.91 5.08 25.68; 2.16 3.27 25.12; -0.22 6.35 24.63; -0.23 8.88 24.44; -2.90 5.79 23.88; 1.15 2.54 23.38; -1.20 5.08 23.01; 2.82 3.24 22.43; 0.12 1.23 22.09; 0.22 3.77 21.78; -2.22 5.84 21.14; -1.15 7.62 20.71; -3.98 5.03 20.56; 2.37 3.37 19.58; -0.10 6.34 19.34; -0.17 8.92 19.22; -2.87 6.54 17.37; 0.26 2.30 17.65; -0.99 5.37 17.52; 1.07 4.23 17.16; 4.38 5.58 17.11; 0.00 3.84 40.10; 2.48 6.24 39.93; 1.20 7.65 39.16; 3.80 5.04 39.01; -2.37 3.51 38.29; 0.06 6.36 38.07; 0.07 8.89 37.50; 2.72 5.98 37.20; -1.24 2.55 36.56; 1.17 5.07 36.29; -2.86 3.36 35.66; -0.18 1.27 35.29; -0.20 3.80 34.92; 2.20 5.87 34.51; 1.15 7.63 33.92; 3.84 5.08 33.62; -2.24 3.30 33.03; 0.13 6.35 32.59; 0.14 8.89 32.31; 2.82 5.83 31.84; -1.22 2.54 31.28; 1.15 5.08 30.97; -2.91 3.27 30.41; -0.22 1.26 29.93; -0.22 3.80 29.69; 2.15 5.81 29.20; 1.15 7.63 28.65; 3.84 5.08 28.33; -2.22 3.26 27.78; 0.15 6.35 27.28; 0.16 8.89 27.06; 2.84 5.80 26.56; -1.22 2.53 26.01; 1.13 5.08 25.70; -2.91 3.25 25.14; -0.21 1.26 24.66; -0.23 3.81 24.41; 2.14 5.80 23.93; 1.16 7.61 23.38; 3.80 5.06 23.07; -2.21 3.29 22.49; 0.16 6.33 21.99; 0.15 8.86 21.86; 2.85 5.78 21.28; -1.13 2.52 20.73; 1.19 4.99 20.30; -2.86 3.37 19.92; 0.18 1.38 19.51; -0.36 3.80 19.18; 2.35 5.90 18.68; 1.46 7.63 18.23; 3.26 4.04 17.75; -1.95 3.44 17.22; -0.27 7.51 17.12; -1.95 3.47 6.20; 2.10 6.52 6.00; 2.10 6.52 8.35; -1.95 3.47 8.33; -1.94 3.47 10.58; 2.10 6.51 10.60; 2.10 6.52 12.86; -1.95 3.46 12.82; -2.00 3.41 15.08; 2.08 6.51 15.15; 0.08 7.53 6.20; -0.94 5.50 6.00; -0.93 5.50 8.35; 0.08 7.53 8.33; 0.07 7.53 10.58; -0.93 5.50 10.64; -0.94 5.50 12.93; 0.08 7.54 12.80; 0.08 7.57 15.04; -0.94 5.45 15.30; 4.13 5.50 6.20; 3.11 3.47 6.00; 3.12 3.47 8.35; 4.13 5.50 8.33; 4.13 5.50 10.58; 3.11 3.46 10.62; 3.13 3.47 12.89; 4.14 5.50 12.79; 4.15 5.51 15.03; 3.11 3.51 15.25; 1.09 4.48 6.20; 0.08 2.45 6.00; 0.08 2.45 8.35; 1.09 4.48 8.33; 1.09 4.48 10.58; 0.08 2.45 10.62; 0.09 2.44 12.89; 1.09 4.47 12.83; 1.13 4.51 15.09; 0.10 2.43 15.22; -2.96 6.52 6.20; -3.98 4.48 6.00; -3.97 4.48 8.35; -2.96 6.52 8.33; -2.95 6.52 10.58; -3.97 4.48 10.60; -3.97 4.48 12.84; -2.97 6.51 12.83; -2.93 6.48 15.12; -3.96 4.47 15.06"}, "run_times": ["structure search with the learned potential PET-MAD and D3 (158 atoms): 501 s on 16 vCPUs (AMD EPYC).", "r²SCAN+rVV10 relaxation of the stack in our DFT code (158 atoms): 1,141 s on 32 vCPUs (AMD EPYC).", "r²SCAN+rVV10 gating of the stack with frozen ions in our DFT code, 2 runs (158 atoms): 644 to 673 s each on 32 vCPUs (AMD EPYC).", "r²SCAN+rVV10 dielectric response of the bulk crystal in our DFT code (12 atoms): 41 s on 16 vCPUs (AMD EPYC)."]}